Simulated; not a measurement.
{"formula": "Cd2P3Cl", "space_group": "C2/c", "property": "Bader charges", "method": {"name": "r²SCAN, with Bader's analysis of the density", "program": "our DFT code", "known_error": "In our tests on over 100 crystals, our DFT code's and VASP's mean charges of an element differed by 0.01 e in the median, and by about 0.3 e at most, in perchlorates, where our DFT code's match a calculation with all the electrons."}, "notes": ["A Bader charge is not an oxidation state: in a salt it's usually smaller, and in an alloy it also counts how the atoms share the space.", "Our own script averages the atoms' charges, and gives any maximum of the density on a bond between two like atoms of a non-metal or metalloid to those atoms.", "The remaining notes are on the crystal's structure and ground state.", "The gap in r²SCAN is typically 20 to 30% too narrow, by our tests."], "values": {"mean_charges_e": {"Cd": 0.78, "P": -0.28, "Cl": -0.71}, "mean_basin_volumes_Å3": {"Cd": 20.3, "P": 21.7, "Cl": 30.2}}, "structure": {"cell": {"a": 8.027, "b": 9.055, "c": 7.6, "beta": 100.57}, "sites": [["Cd", "8f", 0.2433, 0.1513, 0.2867], ["P", "4e", 0, 0.8038, 0.25], ["P", "8f", 0.1159, 0.0463, 0.9653], ["Cl", "4e", 0, 0.3634, 0.25]], "relaxed_in": "r²SCAN", "starting_structure": "a measured one from the Crystallography Open Database"}, "ground_state": {"method": "r²SCAN", "program": "our DFT code", "energy_above_hull_meV_per_atom": 2, "magnetic_order": "none"}, "notes_on_the_results": {"notes": ["The remaining notes are on the crystal's structure and ground state.", "The crystal's relaxation began in space group Cc with 12 atoms in the primitive cell, and ended within 0.03 Å of the higher symmetry of space group C2/c."]}, "run_times": {"this_property": ["Our DFT code, r²SCAN single point with Bader charges (12 atoms, 144 k-points): 27 s on 4 vCPUs (AMD EPYC)."]}}